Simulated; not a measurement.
{"film": "amorphous In–Zn oxide (In:Zn = 5:1)", "defect": "one added H", "method": "Plane-wave PAW DFT in VASP 6.6.1, with the potentials In_d, Ga_d_GW, Zn, O and H, at 450 eV, in a periodic amorphous cell of about 72 metal atoms, made self-consistent at the one k-point (¼, ¼, ¼). Each run begins with a rough one in PBEsol, which in a charged cell gives a BRMIX warning, as it starts from neutral atoms. Every run is a single point at a structure that r²SCAN relaxed in our DFT code, in a cell that a learned potential had quenched. A defect's structure is a minimum from a search about one site. It needn't be the lowest there, nor its charge the stable one. The cell has one defect for about 100 O, and a uniform background cancels any charge. Its O are matched to the perfect film's by the least movement, which also names any vacant site, and a distance from the defect is from the nearest of that site and its H. r²SCAN and LAK are meta-GGAs, and HSE06 is a screened hybrid. A shift is a core electron's binding energy, as XPS sees it, less its element's mean in the perfect cell. An initial-state shift has no hole, and is that of the depth of r²SCAN's 1s level, for the metals too. A shift with the hole comes from the cost in total energy of taking an electron from one atom's O 1s, In 3d, Ga 2p or Zn 2p shell and out of the cell, while the valence electrons relax, without spin, and the atoms and the other core electrons are held. That cost less the 1s level's depth is set against its mean over eight O, or two atoms of that metal, drawn at random from the perfect cell, and the difference is added to the initial-state shift. A defect's cell is aligned with the perfect one on the levels of the half of the atoms that lie furthest from the defect. The atoms described are any hydroxyl's O, the nearest metal to any H on metal and, where electrons are trapped, the nearby metal or pair of metals whose spheres gain most s electrons in r²SCAN. Beside an H, those must also match the metals that hold the electrons in our DFT code. If that leaves no O or no metal, the most changed one is added, which is that within 4 Å whose 1s level the defect moves most, up or down. In, Ga and Zn count as bonded to O within 2.65, 2.35 and 2.5 Å, and to H within 2.45, 2.2 and 2.25, and H to O within 1.3.", "film's_making": "The film is modelled by 7 cubic, periodic and stoichiometric cells of 174 atoms, with no surface and no hydrogen of their own. A learned potential cooled each from a melt, at 30 K/ps from 1,900 to 700 K, at no pressure. Most compositions were cooled more slowly, but those like this one then tend to crystallise. 1 more of this film's cells was dropped for beginning to crystallise. r²SCAN relaxed the cells to zero pressure, though a cube keeps a shear stress of about 1 GPa, and aged them: it put a vacancy (neutral, and +2) or a proton at each O, or a hydride beside each metal atom, relaxed, undid that and relaxed again, and kept any form that was over 0.04 eV lower with no O–O or metal–metal bond. A wider search can still find lower ones. A sputtered or ALD film isn't made so, and its structure may differ.", "known_errors": "An initial-state shift can have the wrong sign beside a defect: in our first 450 or so defects, r²SCAN's hole added 0.4 to 1.0 eV at a hydroxyl, and took 0.3 to 1.0 eV from a metal with trapped electrons, 0.2 ± 0.1 from a hydride's metal and 0.1 ± 0.2 from an O beside a vacancy. Beside a charged defect that was alone, with no free carriers, the shifts would be roughly 0.2 eV higher for each positive charge and lower for each negative one, which can be 100% of them, and that isn't added. The few drawn atoms leave the zero of the shifts with a hole unsure by about 0.04 eV, or 8% of a shift of 0.5 eV. In five defects' cells, a cutoff of 600 eV or four k-points moved r²SCAN's shifts by at most 0.01 eV, or 2% of their mean size. Between gases, such shifts were within about 5% of those of PySCF with all electrons, though each metal had only two or three gases. No larger cell was tried, and no second code has repeated a film.", "lab_check": "Against hydroxyls' measured O 1s shifts in eight crystalline hydroxides and oxyhydroxides, r²SCAN's were 14% (0.16 eV) off on average, mostly too small, which passes our bar of 25%. LAK's and HSE06's were 12% off. In amorphous InGaZnO₄, ZnGa₂O₄ and ZnAl₂O₄, seven separations of O 1s from a metal's line, less the same in that metal's own oxide, were 92% (0.23 eV) off in r²SCAN, which misses that bar, though the sources themselves scatter by 0.1 to 0.3 eV. The shifts of metal–metal bonds in GaSe and InSe had the right sign and were 33% too small, but are too few for a test. No shift at a vacancy or a hydride was checked.", "series": "XPS shifts: added H atoms in amorphous In–Zn oxide (In:Zn = 5:1)", "cell": {"name": "cell 2, site 136", "atoms_with_no_defect": "In60 Zn12 O102", "side_Å": 13.31, "film's_density_g/cm³": 6.63}, "charge": "−1", "hydrogen_is": "a hydroxyl", "atoms_within_4_Å_of_the_defect_or_described_below,_by_their_numbers_in_this_cell,_xyz_in_Å": "H 174: 0.00 0.00 0.00; O 79: -0.86 0.38 0.34; O 168: 1.41 -0.13 -0.80; Zn 62: -1.85 -1.11 1.28; O 167: -0.66 -2.50 0.38; In 52: -0.48 2.49 0.71; In 59: 0.80 1.26 -2.42; In 23: 2.75 0.75 0.59; In 49: -2.48 0.78 -1.34; O 80: 1.36 2.08 1.67; In 35: 1.45 -2.20 -1.42; O 164: 0.40 2.87 -1.17; O 139: -2.93 -1.17 -0.59; O 136: -1.20 0.47 -2.94; O 166: -2.66 2.20 0.15; O 144: -1.09 -1.31 3.15; O 163: 2.67 -0.63 2.60; O 131: 2.06 -3.22 0.42; In 8: -2.06 -3.11 -0.98", "about_this_form": ["In r²SCAN this form's highest filled level lies over the conduction edge or within 0.3 eV of it, so in a larger cell the band may take its electrons.", "Its H is bonded as at charge +1, and metals nearby trap the two further electrons. Except in Ga-rich films with no In, such forms nearly always lie over their site's form at +1 in HSE06, even with the Fermi level at the conduction edge.", "The film doesn't go back once this defect is undone, so its changes include a lasting rearrangement."], "atoms": [{"line": "O 1s of atom 79", "is": "a hydroxyl's O", "neighbours_(and_how_many_O_each_metal_has)": "Zn at 2.03 Å (5 O), In at 2.18 Å (6 O), In at 2.36 Å (6 O); H at 1.000 Å", "from_the_defect_Å": 1.0, "in_the_perfect_film": "In at 2.07 Å (4 O), In at 2.09 Å (6 O), In at 2.22 Å (5 O)", "moved_from_there_Å": 2.14, "initial-state_shift_in_r²SCAN_eV": 0.24, "of_which_the_change_from_the_perfect_film_eV": 0.36, "shift_with_the_hole_eV": {"r²SCAN": 0.93, "LAK": 1.03, "HSE06": 0.9}}, {"line": "In 3d of atom 35", "is": "a metal with a share of the trapped electrons", "neighbours": "O at 2.12, 2.16 and 2.19 Å; nearest metal Zn at 2.78 Å", "from_the_defect_Å": 2.99, "in_the_perfect_film": "O at 2.07, 2.07, 2.11 and 2.13 Å; nearest metal In at 3.41 Å", "moved_from_there_Å": 0.5, "s_electrons_gained_in_r²SCAN": 0.15, "initial-state_shift_in_r²SCAN_eV": 0.06, "of_which_the_change_from_the_perfect_film_eV": 0.16, "shift_with_the_hole_eV": {"r²SCAN": -0.57, "LAK": -0.6, "HSE06": -0.65}}], "other_atoms_within_4_Å": {"columns": "the atom (and its neighbours), its distance from the defect in Å, its initial-state shift in r²SCAN, and the change in that from the perfect film, in eV", "rows": ["O 168 (In3, was In3Zn) 1.63 -0.07 -0.25", "Zn 62 (5 O) 2.52 0.04 -0.36", "O 167 (In2Zn) 2.62 -0.15 0.05", "In 52 (6 O, was 5 O) 2.64 -0.20 -0.36", "In 59 (5 O) 2.84 0.33 0.24", "In 23 (6 O) 2.91 -0.09 0.09", "In 49 (6 O, was 5 O) 2.92 0.21 -0.15", "O 80 (In4) 2.99 -0.43 -0.20", "O 164 (In3) 3.12 -0.09 -0.13", "O 139 (In2Zn2) 3.21 -0.12 -0.18", "O 136 (In4) 3.22 0.72 0.30", "O 166 (In4, was In3Zn) 3.45 -0.02 -0.57", "O 144 (In3Zn) 3.58 -0.07 -0.25", "O 163 (In4) 3.78 0.26 -0.02", "O 131 (In3Zn) 3.84 0.19 -0.08", "In 8 (5 O, was 6 O) 3.85 -0.01 0.05"]}, "initial-state_shifts_in_r²SCAN_of_the_cell's_101_O_other_than_a_hydroxyl's": {"mean_change_from_the_perfect_film_of_the_10_within_4_Å_eV": -0.13, "greatest_eV": {"here": 0.72, "at_the_same_sites_in_the_perfect_film": 0.62}, "number_over_+0.8_eV": {"here": 0, "at_the_same_sites_in_the_perfect_film": 0}}, "rough_addition_to_the_shifts_beside_the_defect_if_it_were_alone,_with_no_background_or_free_carriers,_as_a_point_charge_in_the_film's_calculated_static_permittivity_eV": -0.17, "mean_seconds_for_one_hole_on_16_vCPUs,_with_the_last_two_starting_from_r²SCAN's_orbitals": {"the start in PBEsol": 189, "r²SCAN": 295, "LAK": 437, "HSE06": 2286}, "run_times": ["r²SCAN ground state, with core levels and field gradients, in VASP, 2 runs (174 to 175 atoms): 414 to 627 s each on 16 vCPUs (AMD EPYC, Intel Xeon).", "single points with a core hole in r²SCAN, then LAK, then HSE06, in VASP, 2 runs (175 atoms): 2,505 to 3,912 s each on 16 vCPUs (AMD EPYC).", "LAK ground state, with core levels and field gradients, in VASP (175 atoms): 984 s on 16 vCPUs (AMD EPYC).", "HSE06 ground state, with core levels and field gradients, in VASP (175 atoms): 3,368 s on 16 vCPUs (AMD EPYC)."]}